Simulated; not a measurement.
{"formula": "Tl2PbHfS4", "space_group": "C2/c", "property": "electronic permittivity and Born charges", "method": {"name": "HSE06 perturbation theory, with the ions held, on the structure from r²SCAN+rVV10", "program": "dft", "known_error": "In our tests of HSE06 on 19 crystals without moments, the electronic permittivity was typically 2% from the measured one, and at worst 35% too low."}, "notes": ["The indices and the reflectance, at normal incidence, hold well below the gap and above the vibrations, and the polarisability is by Clausius and Mossotti's relation. A single permittivity is a mean over directions, and the single index and the reflectance follow from the mean electronic permittivity. The principal indices are listed lowest first, and the birefringence is their spread.", "Tensors have x along a and y in the plane of a and b, and a Born tensor is that of the atom at its site's listed position, with a row for each direction of the field. An element's sites are numbered in the structure's order.", "The structure's stability wasn't tested in HSE06.", "The values leave out spin–orbit coupling.", "The remaining notes are on the crystal's structure and ground state.", "Without spin–orbit coupling, the gap in r²SCAN+rVV10 of a compound of Pb, Bi or Po can be far wider than the real one, as it is in PbTe and Bi₂Te₃.", "With spin–orbit coupling a gap in r²SCAN+rVV10 is usually too narrow, so it needn't be nearer the real one than the gap without."], "caution": "Some of these results are doubtful; see the notes after them.", "structure": {"cell": {"a": 15.463, "b": 8.229, "c": 6.722, "beta": 109.24}, "sites": [["Tl", "8f", 0.2491, 0.1257, 0.2307], ["Pb", "4e", 0, 0.8769, 0.25], ["Hf", "4e", 0, 0.3791, 0.25], ["S", "8f", 0.0958, 0.3976, 0.0029], ["S", "8f", 0.1068, 0.1639, 0.4635]], "relaxed_in": "r²SCAN+rVV10", "starting_structure": "a measured one from the Crystallography Open Database"}, "values": {"electronic_permittivity": 8.6, "refractive_index": 2.93, "principal_refractive_indices": [2.88, 2.948, 2.966], "birefringence": 0.086, "reflectance_below_the_gap": 0.241, "electronic_polarisability_Å3_per_formula_unit": 34.6, "electronic_permittivity_tensor": [[8.68, 0, -0.08], [0, 8.8, 0], [-0.08, 0, 8.31]], "born_charges_e": [{"site": "Tl", "mean": 2.25, "tensor": [[3.18, -0.18, 0.47], [-0.19, 1.78, 0.13], [0.39, 0.12, 1.79]]}, {"site": "Pb", "mean": 3.84, "tensor": [[2.85, 0, -0.8], [0, 5.03, 0], [-0.73, 0, 3.64]]}, {"site": "Hf", "mean": 4.95, "tensor": [[3.73, 0, -0.34], [0, 5.37, 0], [-0.28, 0, 5.76]]}, {"site": "S1", "mean": -3.28, "tensor": [[-3.17, 0.11, 0.3], [0.1, -3.33, 0.31], [0.43, 0.46, -3.35]]}, {"site": "S2", "mean": -3.36, "tensor": [[-3.29, 0.25, -0.19], [0.32, -3.66, 0.36], [-0.32, 0.5, -3.14]]}]}, "ground_state": {"method": "r²SCAN+rVV10", "program": "dft", "energy_above_hull_meV_per_atom": 0, "magnetic_order": "none"}, "notes_on_the_results": {"notes": ["Those differ slightly, which adds to the error of any difference between the runs, and can by itself fail a check.", "The field's first k-mesh was too coarse, so HSE06's response is from a finer one.", "Where the gap without exact exchange is narrow or closed, as it is here, HSE06's electronic permittivity can be far off. In our test on PbS, as HSE06 relaxed it, it was 24% too low."]}, "run_times": {"this_property": ["HSE06 single point (16 atoms, 16 k-points): 38 s on 16 vCPUs (Intel Xeon).", "HSE06 DFPT permittivity and Born charges with their ground state (16 atoms, 16 k-points): 11 min on 32 vCPUs (AMD EPYC).", "r²SCAN DFPT permittivity and Born charges with their ground state (16 atoms, 16 k-points): 89 s on 16 vCPUs (AMD EPYC).", "r²SCAN DFPT permittivity and Born charges with their ground state (16 atoms, 48 k-points, further k-points of its own for the field's response): 59 s on 16 vCPUs (AMD EPYC).", "HSE06 DFPT permittivity and Born charges with their ground state (16 atoms, 48 k-points, further k-points of its own for the field's response): 7.4 min on 32 vCPUs (Intel Xeon).", "Together these used 11 vCPU-hours."]}}